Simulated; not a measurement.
{"formula": "Pr5NiPb3", "space_group": "P6_3/mcm", "property": "magnetic moments under pressure", "method": {"name": "r²SCAN, from cells of slightly less and more volume with the shape and atoms relaxed, at 0 K", "program": "our DFT code", "known_error": "In our tests of r²SCAN on three strongly magnetic metals, the net moment's fall with pressure was within 12% of the measured one in two of them, but three times too small in YFe₂, and in 29 crystals whose d ln m/d ln V was 1 or more, another meta-GGA found no magnetic order in half, and typically differed by a factor of two in the rest; none of those tests used our PAW files with 4f in the core."}, "notes": ["The values leave out spin–orbit coupling.", "The remaining notes are on the crystal's structure and ground state.", "Pr is calculated as trivalent, with its 4f electrons held in the core, so their moment and levels are left out. Its PAW file is pslibrary's, regenerated with an added f projector that was set by agreement with VASP.", "The ground state's values with spin–orbit coupling are our DFT code's without it, plus the changes that VASP finds in r²SCAN, since our DFT code can't add it with our PAW files that hold 4f electrons in the core."], "caution": "Some of these results are doubtful; see the notes after them.", "structure": {"cell": {"a": 9.509, "c": 7.065}, "sites": [["Pr", "4d", "1/3", "2/3", 0], ["Pr", "6g", 0.2393, 0, 0.25], ["Ni", "2b", 0, 0, 0], ["Pb", "6g", 0.6003, 0, 0.25]], "relaxed_in": "r²SCAN", "starting_structure": "a calculated one from the Materials Project"}, "values": {"log_moment_slope_with_log_volume": null, "hydrostatic_bulk_modulus_GPa": 51.8}, "ground_state": {"method": "r²SCAN", "program": "our DFT code", "energy_above_hull_meV_per_atom": 38, "magnetic_order_without_4f_moments": "ferromagnetic", "kind_of_order_is_decided_in_this_method": false}, "notes_on_the_results": {"notes": ["With 2% less and more volume (steps of 0.02 in ln V), and the shape and atoms relaxed, in the same magnetic order, the pressure changes by +1.06 and −1.02 GPa, which is a bulk modulus of 51.8 GPa. Each 1% of volume changes a by 0.20% and c by 0.60%.", "The integral of the spin density's size, which is 0.10 μB per atom, changes by +13.59% when squeezed and by −6.04% when stretched. Those make no single slope, as where the spin state changes. The squeezed side alone gives a d ln m/d ln V of −6.79 and the stretched side −3.02, and neither counts as a result.", "Its elastic constants didn't settle whether the structure is mechanically stable, and these results are for it with its symmetry kept.", "The remaining notes are on the crystal's structure and ground state.", "The magnetic order is undecided, since the lowest states are too close to rank with confidence. DFT often gives a metal weak moments, outside its 4f shells, that the real one lacks, so this one's may not be real. In the real crystal, ordered 4f spins can induce such weak moments, and set their order."]}, "run_times": {"this_property": ["Our DFT code, r²SCAN relaxation in a fixed cell, 7 runs (18 atoms, 189 k-points, spin-polarised): from 38 s (1 step) to 97 s (3 steps) on 16 vCPUs (AMD EPYC), summing to 7.6 min."]}}